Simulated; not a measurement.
{"formula": "Be2SnSiAs4", "space_group": "I-4", "property": "self-trapping of a carrier as a small polaron", "of": {"carrier": "electron"}, "method": {"name": "r²SCAN supercell at one k-point, searched from several distortions in PBEsol, with the carrier's self-interaction avoided by taking its energy from an orbital of the distorted, neutral cell and its forces from a run with a twentieth of it", "program": "VASP 6.6.1, with our DFT code for the permittivities", "known_error": "In 34 cases in oxides and halides, of which only three were free holes, it agreed with measurement on whether a carrier traps itself."}, "notes": ["A starting distortion around a single atom was calculated for Sn and Si, and for no other element.", "Only a few of the crystal's bonds and sites were distorted, so a trap elsewhere isn't ruled out.", "The values leave out spin–orbit coupling.", "The remaining notes are on the crystal's structure and ground state.", "With spin–orbit coupling a gap in r²SCAN is usually too narrow, so it needn't be nearer the real one than the gap without."], "structure": {"cell": {"a": 5.475, "c": 10.974}, "sites": [["Be", "2a", 0, 0, 0], ["Be", "2c", 0, 0.5, 0.25], ["Sn", "2b", 0, 0, 0.5], ["Si", "2d", 0, 0.5, 0.75], ["As", "8g", 0.2164, 0.23, 0.1322]], "relaxed_in": "r²SCAN", "starting_structure": "a calculated one from the Open Quantum Materials Database"}, "values": {"trapping_energy_eV": 0.0}, "ground_state": {"method": "r²SCAN", "program": "our DFT code", "energy_above_hull_meV_per_atom": 14, "magnetic_order": "none"}, "notes_on_the_results": {"notes": ["The supercell has 48 atoms, and its images lie 10.2 Å apart. In that cell, at one mean-value k-point, away from Γ, VASP relaxed two starting distortions with PBEsol, in which none bound the electron, and then the likeliest of them with r²SCAN. In r²SCAN, at that k-point, the undistorted cell's lowest empty orbital is 49% on As, 31% on Sn, 11% on Be and 9% on Si, counting only what lies within spheres about the atoms, which would miss much of it if it is s-like.", "No self-trapped electron was found. From the likeliest starting structure it spread too far to count as localised in both functionals, even when the forces that it exerts on the atoms were artificially increased. So the trapping energy is given as 0. A large polaron, wider than the cell, isn't ruled out.", "The remaining notes are on the crystal's structure and ground state.", "At its size, the gap in r²SCAN is typically 20 to 40% too narrow, by our tests, and can be under half the real one."]}, "run_times": {"this_property": ["Our DFT code, r²SCAN single point (8 atoms, 75 k-points): 7 s on 4 vCPUs (AMD EPYC).", "Our DFT code, r²SCAN DFPT Γ-point phonons, permittivity and Born charges with their ground state (8 atoms, 128 k-points, 432-point k-mesh for the density and further k-points of its own for the field's response): 82 s on 16 vCPUs (AMD EPYC)."]}}